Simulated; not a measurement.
{"formula": "BiSiTe3", "space_group": "P-31m", "property": "self-trapping of a carrier as a small polaron", "of": {"carrier": "electron"}, "method": {"name": "r²SCAN+rVV10 supercell at one k-point, searched from several distortions in PBEsol, with the carrier's self-interaction avoided by taking its energy from an orbital of the distorted, neutral cell and its forces from a run with a twentieth of it, and corrected for the cell's size", "program": "VASP 6.6.1, with our DFT code for the permittivities, and pydefect 0.10.1 for the correction", "known_error": "In 34 cases in oxides and halides, of which only three were free holes, it agreed with measurement on whether a carrier traps itself."}, "notes": ["A starting distortion around a single atom was calculated for Bi, and for no other element.", "The values leave out spin–orbit coupling.", "The remaining notes are on the crystal's structure and ground state.", "The ground state's two gaps alone don't show whether spin–orbit coupling has inverted the bands.", "Without spin–orbit coupling, the gap in r²SCAN+rVV10 of a compound of Pb, Bi or Po can be far wider than the real one, as it is in PbTe and Bi₂Te₃.", "With spin–orbit coupling a gap in r²SCAN+rVV10 is usually too narrow, unless the bands are inverted, so it needn't be nearer the real one than the gap without."], "structure": {"cell": {"a": 7.294, "c": 7.306}, "sites": [["Bi", "2c", "1/3", "2/3", 0], ["Si", "2e", 0, 0, 0.1584], ["Te", "6k", 0.3265, 0, 0.2725]], "relaxed_in": "r²SCAN+rVV10", "starting_structure": "a calculated one, made by putting other elements into a structure from the Materials Project or the Crystallography Open Database and relaxing it with the learned potential PET-OMat"}, "values": {"trapping_energy_eV": 0.0}, "ground_state": {"method": "r²SCAN+rVV10", "program": "our DFT code", "energy_above_hull_meV_per_atom": 0, "magnetic_order": "none"}, "notes_on_the_results": {"notes": ["The supercell has 50 atoms, and its images lie 10.3 Å apart. In that cell, at one mean-value k-point, away from Γ, VASP relaxed four starting distortions with PBEsol, and then with r²SCAN+rVV10 the lowest that stayed localised and the likeliest that didn't. In r²SCAN+rVV10, at that k-point, the undistorted cell's lowest empty orbital is 50% on Te, 37% on Bi and 13% on Si, counting only what lies within spheres about the atoms, which would miss much of it if it is s-like. The electron's level is the energy of the lowest empty orbital of the distorted, neutral cell.", "A localised electron is only metastable, and costs 0.29 eV more than a free one at the conduction-band bottom. So the trapping energy is given as 0. Its level lies 0.30 eV below that edge, and the distortion costs 0.59 eV.", "The carrier is shared by two Bi, which close from 4.20 to 3.58 Å and hold 20% of its orbital each.", "These energies already include pydefect's correction for the cell's small size, mostly for the ions' polarisation beyond it. It lowers the electron's energy by 0.06 eV and deepens its level by 0.12 eV, but those parts depend on the supercell, and only the totals belong to the crystal. The correction uses a high-frequency permittivity of 9.3 to 15.2 by axis, and a static permittivity of 10 to 34 by axis."]}, "run_times": {"this_property": ["Our DFT code, r²SCAN single point, 2 runs (10 atoms): 8 s (4×4×4 k-mesh) and 16 s (5×5×5 k-mesh) on 4 vCPUs (Intel Xeon).", "Our DFT code, r²SCAN single point with band energies, 2 runs (10 atoms, 4×4×4 k-mesh): 8 s (bands at 10 k-points) and 12 s (bands at 34 k-points) on 4 vCPUs (AMD EPYC).", "Our DFT code, r²SCAN DFPT Γ-point phonons, permittivity and Born charges with their ground state (10 atoms, 81 k-points, 375-point k-mesh for the density and further k-points of its own for the field's response): 5.4 min on 4 vCPUs (AMD EPYC).", "pydefect, finite-size charge corrections, 4 runs: 3 to 9 s each on 4 vCPUs, summing to 25 s."]}}